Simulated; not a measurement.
{"formula": "Li3CaCrN3", "space_group": "R-3", "property": "Bader charges", "method": {"name": "r²SCAN, with Bader's analysis of the density", "program": "our DFT code", "known_error": "In our tests on over 100 crystals, our DFT code's and VASP's mean charges of an element differed by 0.01 e in the median, and by about 0.3 e at most, in perchlorates, where our DFT code's match a calculation with all the electrons."}, "notes": ["A Bader charge is not an oxidation state: in a salt it's usually smaller, and in an alloy it also counts how the atoms share the space.", "Our own script averages the atoms' charges, and gives any maximum of the density on a bond between two like atoms of a non-metal or metalloid to those atoms.", "The remaining notes are on the crystal's structure and ground state.", "r²SCAN can choose the wrong magnetic order, or give one to a crystal that really has none.", "r²SCAN puts the magnetic metals Cr, Fe and Co too low in energy beside many of their compounds, so this crystal's energy above the hull may be too high."], "caution": "The crystal's structure or ground state is in some doubt; see the notes after the results.", "structure": {"cell": {"a": 5.696, "c": 18.429}, "sites": [["Li", "18f", 0.0234, 0.3917, 0.3707], ["Ca", "6c", 0, 0, 0.1623], ["Cr", "6c", 0, 0, 0.4383], ["N", "18f", 0.0055, 0.3012, 0.5872]], "relaxed_in": "r²SCAN", "starting_structure": "a calculated one from the Open Quantum Materials Database"}, "values": {"mean_charges_e": {"Li": 0.86, "Ca": 1.48, "Cr": 1.29, "N": -1.78}, "mean_basin_volumes_Å3": {"Li": 3.0, "Ca": 12.4, "Cr": 10.0, "N": 18.3}}, "ground_state": {"method": "r²SCAN", "program": "our DFT code", "energy_above_hull_meV_per_atom": 1, "magnetic_order": "antiferromagnetic"}, "notes_on_the_results": {"notes": ["The remaining notes are on the crystal's structure and ground state.", "Without a U, the gap in r²SCAN of a compound with moments on an open d shell can be several times too narrow."]}, "run_times": {"this_property": ["Our DFT code, r²SCAN single point with Bader charges (32 atoms, 121 k-points, spin-polarised): 36 s on 16 vCPUs (Intel Xeon)."]}}